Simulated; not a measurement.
{"formula": "FeMoCl6", "space_group": "P-31c", "property": "electric field gradients and quadrupole couplings", "method": {"name": "r²SCAN+U+rVV10 (U = 2.5 eV on Fe and 2.7 eV on Mo)", "program": "dft", "known_error": "In our tests on 74 crystals, none a known magnet or with a U, 83 quadrupole couplings lay typically 10% from the measured ones, but small ones can be far off, and in four salts with nearly degenerate d orbitals Fe's Mössbauer splittings were mostly 1.6 to 3 times too large."}, "notes": ["The gradients are for atoms at rest. Vzz is the tensor's principal value of largest size. A coupling is the size of eQVzz/h, for the isotope's tabulated quadrupole moment Q (Stone, IAEA, INDC(NDS)-0833, 2021).", "The gradients are those of the magnetic state, whose order, uneven filling of the orbitals or slight distortion can give a site a gradient or an asymmetry that the structure's symmetry forbids. Where it makes a site's atoms differ, the largest is given. An NQR line leaves out the hyperfine field of that order, which would split it.", "The remaining notes are on the crystal's structure and ground state.", "r²SCAN+U+rVV10 can choose the wrong magnetic order, or give one to a crystal that really has none."], "caution": "The crystal's structure or ground state is in some doubt; see the notes after the results.", "structure": {"cell": {"a": 6.159, "c": 11.587}, "sites": [["Fe", "2a", 0, 0, 0.25], ["Mo", "2c", "1/3", "2/3", 0.25], ["Cl", "12i", 0.0123, 0.3251, 0.1314]], "relaxed_in": "r²SCAN+U+rVV10 (U = 2.5 eV on Fe and 2.7 eV on Mo)", "starting_structure": "a calculated one from the Open Quantum Materials Database"}, "values": {"sites": {"Fe": {"Vzz_1e21_V_per_m2": 0.2, "asymmetry": 0.0}, "Mo": {"Vzz_1e21_V_per_m2": 0.65, "asymmetry": 0.0, "isotope": "95Mo", "quadrupole_coupling_size_MHz": 0.346, "highest_NQR_line_MHz": 0.104}, "Cl": {"Vzz_1e21_V_per_m2": -11.6, "asymmetry": 0.36, "Vzz_axis": "at 90° to its shortest bond (to Fe)", "isotope": "35Cl", "quadrupole_coupling_size_MHz": 22.9, "highest_NQR_line_MHz": 11.7}}}, "ground_state": {"method": "r²SCAN+U+rVV10", "program": "dft", "energy_above_hull_meV_per_atom": 0, "magnetic_order": "antiferromagnetic", "kind_of_order_is_decided_in_this_method": false}, "notes_on_the_results": {"notes": ["By Löwdin's projections, Cl's p orbital along the axis of Vzz holds 1.93 electrons, and the two across it 1.76 each on average. These counts move charge from anions to cations, so they compare only between sites with like neighbours, and to about 0.03 electron. In our tests an imbalance of under 0.2 electron followed the gradient poorly.", "The remaining notes are on the crystal's structure and ground state.", "The magnetic order is undecided, since the lowest states are too close to rank with confidence.", "The gap depends on the order: in r²SCAN+U+rVV10 and on the same k-points, another state, with a net moment of 2.0 μB per formula unit, has a gap that is 0.12 eV narrower.", "The gap in r²SCAN+U+rVV10 may be too narrow, but a U on Mo or W can also open a gap in a crystal that is really a metal."]}, "run_times": {"this_property": ["r²SCAN+U+rVV10 single point with electric field gradients (16 atoms, 144 k-points, spin-polarised): 30 s on 16 vCPUs (AMD EPYC).", "r²SCAN+U+rVV10 single point (16 atoms, 144 k-points, spin-polarised): 59 s on 16 vCPUs (Intel Xeon).", "Together these used 24 vCPU-minutes."]}}